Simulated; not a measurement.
{"formula": "Li2WO3(TeO3)", "space_group": "P2_1/c", "property": "lattice thermal conductivity", "of": {"temperature_K": 300}, "method": {"name": "the phonons' Boltzmann equation with three-phonon, four-phonon and isotope scattering, and wave-like tunnelling between branches, on forces from r²SCAN", "program": "The DFT code, phono3py 4.13 and FourPhonon 1.3, with our own scripts for the force constants", "known_error": "In our test of r²SCAN near 300 K on 7 crystals with such strongly damped phonons, it was typically a factor of 1.4 from the measured value, and mostly too low."}, "notes": ["The conductivity is a mean over directions, for the perfect lattice as it is at 0 K, whether or not that survives to this temperature.", "The force constants were fitted to the forces in 70 randomly displaced supercells, with Born charges found by perturbation theory with r²SCAN.", "The strongest bonds set the cubic forces' share, which says little of a loosely held atom.", "The carriers' medians are weighted by the heat that each mode carries, and that of the free path needn't be the product of the other two. These medians follow whichever modes still carry the heat, so more scattering can raise them.", "Branches are counted from the lowest at each wavevector.", "The phonons' mesh has 105 wavevectors, and a listed mode's share of the heat is that of all its equivalent wavevectors together. The modes nearest Γ also stand for the longer waves that the mesh misses, so their shares, and those of the lowest frequencies, depend on the mesh.", "Tunnelling between branches is in the conductivity, and is left out of the shares of the heat and of the medians.", "Wavevectors q are in the reciprocal axes of the conventional cell.", "The values leave out spin–orbit coupling.", "The remaining notes are on the crystal's structure and ground state.", "In a wide-gap oxide of Ti, V, Nb, Ta, Mo or W, the gap in r²SCAN is typically 0 to 15% below the measured edge of absorption, by our tests.", "With spin–orbit coupling a gap in r²SCAN is usually too narrow, so it needn't be nearer the real one than the gap without."], "caution": "Some of these results are doubtful; see the notes after them.", "structure": {"cell": {"a": 5.39, "b": 12.977, "c": 8.507, "beta": 124.83}, "sites": [["Li", "4e", 0.0423, 0.0674, 0.2391], ["Li", "4e", 0.262, 0.1449, 0.0192], ["W", "4e", 0.4756, 0.0926, 0.7567], ["Te", "4e", 0.1805, 0.7041, 0.932], ["O", "4e", 0.1582, 0.0564, 0.7629], ["O", "4e", 0.1928, 0.6924, 0.7092], ["O", "4e", 0.2214, 0.2486, 0.6917], ["O", "4e", 0.3058, 0.0211, 0.1622], ["O", "4e", 0.314, 0.0928, 0.5087], ["O", "4e", 0.3299, 0.6569, 0.4678]], "relaxed_in": "r²SCAN", "starting_structure": "a measured one from the Crystallography Open Database"}, "values": {"conductivity_W_per_m_K": 2.1, "conductivity_by_axis_W_per_m_K": {"a": 2.6, "b": 1.8, "c": 2.1}, "principal_conductivities_W_per_m_K": [1.8, 1.9, 2.6], "isotopically_pure_conductivity_W_per_m_K": 2.1, "conductivity_in_100_nm_grains_W_per_m_K": 1.7, "conductivity_by_axis_within_one_100_nm_grain_W_per_m_K": {"a": 2.2, "b": 1.4, "c": 1.7}, "frequency_below_which_heat_is_carried_in_100_nm_grains_cm-1": {"50%": 46, "90%": 160}, "percent_of_heat_by_the_lowest_three_branches_in_100_nm_grains": 60, "lattice_thermal_diffusivity_mm2_per_s": 0.83, "isochoric_heat_capacity_MJ_per_m3_K": 2.54, "heat_carriers": {"median_free_path_nm": 22, "median_speed_km_per_s": 2.3, "median_lifetime_ps": 9.2, "percent_of_heat_capacity_that_carries_half_the_heat": 0.59}, "frequency_below_which_heat_is_carried_cm-1": {"50%": 43, "90%": 117}, "percent_of_heat_by_frequency_cm-1": {"0 to 50": 65, "50 to 100": 23, "100 to 150": 4, "150 to 200": 3, "200 to 250": 1, "250 to 300": 1, "over 300": 4}, "percent_of_heat_by_branch": {"1": 25, "2": 25, "3": 18, "4": 5, "5": 8, "6": 2, "7 to 120": 18}, "modes_that_carry_the_most_heat": [{"branch": 2, "at": "q = (0, 1/3, 0)", "equivalent_wavevectors": 2, "frequency_cm-1": 23, "speed_km_per_s": 2.6, "lifetime_ps": 37, "percent_of_heat": 4.7}, {"branch": 3, "at": "q = (1/7, 0, −1/5)", "equivalent_wavevectors": 2, "frequency_cm-1": 44, "speed_km_per_s": 4.3, "lifetime_ps": 12, "percent_of_heat": 3.8}, {"branch": 2, "at": "q = (1/7, 1/3, −1/5)", "equivalent_wavevectors": 4, "frequency_cm-1": 33, "speed_km_per_s": 2.5, "lifetime_ps": 17, "percent_of_heat": 3.4}, {"branch": 2, "at": "q = (0, 0, 1/5)", "equivalent_wavevectors": 2, "frequency_cm-1": 25, "speed_km_per_s": 2.5, "lifetime_ps": 28, "percent_of_heat": 3.3}, {"branch": 1, "at": "q = (0, 1/3, 0)", "equivalent_wavevectors": 2, "frequency_cm-1": 21, "speed_km_per_s": 2.4, "lifetime_ps": 29, "percent_of_heat": 2.9}, {"branch": 1, "at": "q = (1/7, 1/3, −1/5)", "equivalent_wavevectors": 4, "frequency_cm-1": 28, "speed_km_per_s": 2.4, "lifetime_ps": 16, "percent_of_heat": 2.9}, {"branch": 3, "at": "q = (0, 1/3, 0)", "equivalent_wavevectors": 2, "frequency_cm-1": 29, "speed_km_per_s": 3.1, "lifetime_ps": 15, "percent_of_heat": 2.7}, {"branch": 1, "at": "q = (0, 1/3, 1/5)", "equivalent_wavevectors": 4, "frequency_cm-1": 22, "speed_km_per_s": 1.9, "lifetime_ps": 22, "percent_of_heat": 2.6}], "heat_capacity_weighted_anharmonic_linewidth_percent_of_frequency": 4.5, "cubic_forces_at_classical_thermal_displacements_percent_of_harmonic": 15, "four_phonon_percent_of_heat_carrying_phonons_scattering": 10, "tunnelling_percent_of_conductivity": 22}, "ground_state": {"method": "r²SCAN", "program": "dft", "energy_above_hull_meV_per_atom": 0, "magnetic_order": "none"}, "notes_on_the_results": {"notes": ["The direction of the lowest principal value lies along b.", "The conductivity would be 9% higher without four-phonon scattering, and unchanged in the relaxation-time approximation.", "Our own correction for the longest sound waves, which phono3py's mesh samples poorly, gives 17% of the conductivity.", "The grains' walls are taken to scatter every phonon. The conductivity in grains includes 0.46 W/(m K) of tunnelling, which was calculated again with the walls' scattering added to the modes' widths. The values by axis within one grain include tunnelling.", "Tunnelling isn't calculated again for the mean values without four-phonon scattering and with one isotope of each element, but is held at 0.46 W/(m K).", "By the fitted force constants, the lowest optical mode at Γ is 52 cm⁻¹, moving the atoms mostly along a, with 41% of its kinetic energy on W, 37% on Te and 21% on O; and the lowest mode of the waves that double the cell, at q = (0, 1/2, 0), is 30 cm⁻¹, moving the atoms mostly along a, with 44% of its kinetic energy on W, 30% on Te and 23% on O. Under 40 cm⁻¹ the fit can be off by tens of cm⁻¹, and can hide a weak instability. A mode can be low because its atoms are heavy, so these shares needn't show which atom is held most loosely.", "At 300 K its phonons are strongly damped. Heat then also shifts their frequencies, which is left out, and can change the value by a third or more.", "A separate calculation of its harmonic spectrum, by frozen waves, found no imaginary mode at its own wavevectors.", "The remaining notes are on the crystal's structure and ground state.", "The ground state's band edges weren't searched for again with spin–orbit coupling, so its gap with that may be too wide."]}, "run_times": {"this_property": ["Drawing of randomly displaced supercells: 6 s on 4 vCPUs (AMD EPYC).", "r²SCAN single point, 74 runs: from 5 s (120 atoms, 2 k-points) to 87 s (200 atoms, 6 k-points) on 16 vCPUs, summing to 30 min.", "r²SCAN DFPT permittivity and Born charges with their ground state (40 atoms, 20 k-points, further k-points of its own for the field's response): 31 s on 16 vCPUs (AMD EPYC).", "phono3py and FourPhonon, phonon Boltzmann transport with three-phonon scattering and randomly sampled four-phonon processes, after a fit of force constants to given forces (40 atoms, 105 three-phonon q-points): 16 min on 16 vCPUs (AMD EPYC).", "Together these used 12 vCPU-hours."]}}